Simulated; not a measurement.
{"series": "Capture at the levels of Al_Zn–v_O in wurtzite ZnO", "what_changes": "the charge", "about": "These values are gathered from the members' own records, and the series may have further members that aren't given here. A pair of members is compared in the methods that have both. The methods disagree on it if two put it in opposite orders, each by more than any stated margin, and it's otherwise too close to tell if one is within that margin. Signs are counted likewise. A percentage is null where the mean size is within the margin. Agreement between methods doesn't show that they're right.", "quantities": [{"quantity": "the level above the valence band, in eV", "methods_and_checks": ["DFT, in supercells of 120 to 224 sites, with the screened hybrid HSE06, r²SCAN with 1/ε∞ of exact exchange (DD-r²SCAN), the middle-range hybrid HISS and plain r²SCAN. Each has its own band edges and its own curves, along the line between the two charges' minima. A small v is a vacancy. HSE06's levels passed their lab check, missing 55 measured ones, mostly in Si, Ge and GaN, by 0.13 eV on average (10% of the gap), while HISS's and r²SCAN's failed it. HSE06's differences within a host missed by 0.14 eV, nearly their own mean size, its only three in oxides were about 0.4 eV too shallow, and no gate oxide or silicon nitride was checked."], "members": [{"member": "(+3/+2)", "note": "+2 is never the stable charge. Its own record has further notes.", "HSE06": 1.86, "DD-r²SCAN": 2.33, "HISS": 2.51, "r²SCAN": 0.9}, {"member": "(+2/+1)", "note": "+2 is never the stable charge. Its own record has further notes.", "HSE06": 1.44, "DD-r²SCAN": 1.97, "HISS": 2.09, "r²SCAN": 0.44}], "agreement": {"margin": 0.03, "all methods": {"on_each_member's_sign": {"disagree": 0}, "on_each_pair's_order": {"disagree": 0}}, "DD-r²SCAN against HSE06": {"on_each_member's_sign": {"disagree": 0}, "on_each_pair's_order": {"disagree": 0}, "mean_difference": 0.5, "mean_absolute_difference_as_percent_of_the_mean_size": 30.3, "mean_absolute_difference_in_changes_between_members_as_percent_of_their_mean_size": 14.3}, "HISS against HSE06": {"on_each_member's_sign": {"disagree": 0}, "on_each_pair's_order": {"disagree": 0}, "mean_difference": 0.65, "mean_absolute_difference_as_percent_of_the_mean_size": 39.4, "mean_absolute_difference_in_changes_between_members_as_percent_of_their_mean_size": 0.0}, "r²SCAN against HSE06": {"on_each_member's_sign": {"disagree": 0}, "on_each_pair's_order": {"disagree": 0}, "mean_difference": -0.98, "mean_absolute_difference_as_percent_of_the_mean_size": 59.4, "mean_absolute_difference_in_changes_between_members_as_percent_of_their_mean_size": 9.5}}}, {"quantity": "the mean of the two charges' relaxation energies, in eV", "methods_and_checks": ["DFT, in supercells of 120 to 224 sites, with the screened hybrid HSE06, r²SCAN with 1/ε∞ of exact exchange (DD-r²SCAN), the middle-range hybrid HISS and plain r²SCAN. Each has its own band edges and its own curves, along the line between the two charges' minima. A small v is a vacancy. These missed their lab check: 20 in HSE06, mostly in GaN, were too large by 0.17 eV on average (53% of their mean), as an offset and not a factor, though changes within a host were good to 28%."], "members": [{"member": "(+3/+2)", "note": "+2 is never the stable charge. Its own record has further notes. HSE06's, DD-r²SCAN's, HISS's and r²SCAN's rest on an extended curve.", "HSE06": 1.11, "DD-r²SCAN": 1.18, "HISS": 1.25, "r²SCAN": 1.09}, {"member": "(+2/+1)", "note": "+2 is never the stable charge. Its own record has further notes.", "HSE06": 0.99, "DD-r²SCAN": 1.07, "HISS": 1.17, "r²SCAN": 0.83}], "agreement": {"margin": 0.03, "all methods": {"on_each_member's_sign": {"disagree": 0}, "on_each_pair's_order": {"disagree": 0}}, "DD-r²SCAN against HSE06": {"on_each_member's_sign": {"disagree": 0}, "on_each_pair's_order": {"disagree": 0}, "mean_difference": 0.075, "mean_absolute_difference_as_percent_of_the_mean_size": 7.1, "mean_absolute_difference_in_changes_between_members_as_percent_of_their_mean_size": 8.3}, "HISS against HSE06": {"on_each_member's_sign": {"disagree": 0}, "on_each_pair's_order": {"disagree": 0}, "mean_difference": 0.16, "mean_absolute_difference_as_percent_of_the_mean_size": 15.2, "mean_absolute_difference_in_changes_between_members_as_percent_of_their_mean_size": 33.3}, "r²SCAN against HSE06": {"on_each_member's_sign": {"disagree": 0}, "on_each_pair's_order": {"disagree": 0}, "mean_difference": -0.09, "mean_absolute_difference_as_percent_of_the_mean_size": 8.6, "mean_absolute_difference_in_changes_between_members_as_percent_of_their_mean_size": 116.7}}}, {"quantity": "the classical barrier to capturing an electron, in eV, where the level is in the gap and the curves give one under 2.5", "methods_and_checks": ["DFT, in supercells of 120 to 224 sites, with the screened hybrid HSE06, r²SCAN with 1/ε∞ of exact exchange (DD-r²SCAN), the middle-range hybrid HISS and plain r²SCAN. Each has its own band edges and its own curves, along the line between the two charges' minima. A small v is a vacancy. These missed their lab check: half of 16 in HSE06 were 0.12 to 2.3 eV where the measured activation energy is under 0.09, so a high one doesn't show that the real capture is slow."], "members": [{"member": "(+3/+2)", "note": "+2 is never the stable charge. Its own record has further notes. HSE06's, DD-r²SCAN's, HISS's and r²SCAN's rest on an extended curve.", "HSE06": 0.02, "DD-r²SCAN": 0.0, "HISS": 0.01}, {"member": "(+2/+1)", "note": "+2 is never the stable charge. Its own record has further notes. HSE06's, DD-r²SCAN's and HISS's rest on an extended curve.", "HSE06": 0.01, "DD-r²SCAN": 0.05, "HISS": 0.03, "r²SCAN": 0.0}]}, {"quantity": "the classical barrier to capturing a hole, in eV, where the level is in the gap and the curves give one under 2.5", "methods_and_checks": ["DFT, in supercells of 120 to 224 sites, with the screened hybrid HSE06, r²SCAN with 1/ε∞ of exact exchange (DD-r²SCAN), the middle-range hybrid HISS and plain r²SCAN. Each has its own band edges and its own curves, along the line between the two charges' minima. A small v is a vacancy. These missed their lab check: half of 16 in HSE06 were 0.12 to 2.3 eV where the measured activation energy is under 0.09, so a high one doesn't show that the real capture is slow."], "members": [{"member": "(+3/+2)", "note": "+2 is never the stable charge. Its own record has further notes.", "HSE06": 0.07, "r²SCAN": 0.01}, {"member": "(+2/+1)", "note": "+2 is never the stable charge. Its own record has further notes.", "HSE06": 0.05, "r²SCAN": 0.06}]}]}